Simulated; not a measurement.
{"formula": "Sr3P4", "space_group": "Fdd2", "property": "point defect", "of": {"defect": "Si on P's site", "site": ["P", "16b", 0.0808, 0.4988, 1.002]}, "method": {"name": "DD-RSH-CAM supercell at one k-point, with the atoms held where r²SCAN+rVV10 left them after a search in PBEsol, and corrected for its size", "program": "VASP 6.6.1, with our DFT code for the band gap and the permittivities, and pydefect 0.10.1 for the correction", "known_error": "Four deep acceptors' levels were 0.4 to 1.2 eV deeper than measured."}, "notes": ["VASP then ran DD-RSH-CAM on four of the defect's structures and on the perfect cell, with the atoms held. Those are the states that were stable in r²SCAN or might become so, and the hybrid hasn't tested any other charge. The valence-band top is the perfect cell's highest level, moved by r²SCAN's step from its k-point to the true top, and the gap of 1.6 eV is DD-RSH-CAM's by our DFT code. DD-RSH-CAM's share of exact exchange falls from 100% at short range to 12% at long range, which is the inverse of the crystal's electronic permittivity, and is half way between at 0.4 Å.", "Only the nearest neighbours are listed, so longer bonds may be left out."], "caution": "The crystal's structure or ground state is in some doubt; see the notes after the results.", "values": {"host_band_gap_eV": 1.6, "stable_charges": [1, 0, -1], "transition_levels": [{"charges": "+1/0", "above_valence_band_eV": 0.48, "below_conduction_band_eV": 1.12}, {"charges": "0/-1", "above_valence_band_eV": 0.92, "below_conduction_band_eV": 0.69}]}, "structure": {"cell": {"a": 14.26, "b": 17.33, "c": 5.833}, "sites": [["Sr", "8a", 0, 0, 0], ["Sr", "16b", 0.0022, 0.1684, 0.5048], ["P", "16b", 0.0808, 0.4988, 1.002], ["P", "16b", 0.0915, 0.1726, 0.9948]], "relaxed_in": "r²SCAN+rVV10", "starting_structure": "a measured one from the Crystallography Open Database"}, "ground_state": {"method": "r²SCAN+rVV10", "program": "our DFT code", "energy_above_hull_meV_per_atom": 0, "magnetic_order": "none"}, "notes_on_the_results": {"notes": ["Charges from +1 to −1 were calculated, in a supercell of 56 atoms whose images lie 11.7 Å apart. There, at one mean-value k-point, away from Γ, VASP relaxed eight defect structures with PBEsol, and then, with r²SCAN+rVV10, the best at each charge that the defect held. A relaxation stops, often at its first step in the second functional, once it is predicted to gain under 4 meV more in the first or 8 meV in the second, and that gain is counted. One that runs out of steps may have up to 50 meV left. The size correction (after Kumagai and Oba) uses a static permittivity of 12.3 to 16.3 by axis. Of two sites it is on the one that is lowest at a charge of −1, by 0.79 eV in PBEsol. Its other charges were started only there, and on another site its levels may differ.", "As the Fermi level rises through the gap, the defect's charge goes from +1 to 0, then −1. (+1/0) lies 0.48 eV above the valence-band top and 1.12 eV below the conduction-band bottom. (0/−1) lies 0.92 eV above the valence-band top and 0.69 eV below the conduction-band bottom.", "Counting from the valence-band top, the study from r²SCAN+rVV10's energies, in HSE06's gap of 1.5 eV, has (+1/0) at 0.40 eV; (0/−1) at 0.86 eV. That puts (+1/0) 1.09 eV and (0/−1) 0.63 eV below HSE06's conduction-band bottom.", "At a charge of −1, it has 2 P at 2.31 Å, where P had 2 P at 2.23 to 2.30 Å. At a charge of 0, with one unpaired electron and 51% of the atoms' spin on one Si and one P, it has 2 P at 2.23 to 2.30 Å, where P had 2 P at 2.23 to 2.30 Å. At a charge of +1, it has 2 P at 2.16 to 2.24 Å, where P had 2 P at 2.23 to 2.30 Å, and lies 0.3 Å off the site.", "The remaining notes are on the crystal's structure and ground state.", "At its size, the gap in r²SCAN+rVV10 is typically 20 to 40% too narrow, by our tests, and can be under half the real one."]}, "run_times": {"this_property": ["Our DFT code, r²SCAN DFPT permittivity and Born charges with their ground state (14 atoms, 81 k-points, further k-points of its own for the field's response): 36 s on 16 vCPUs (AMD EPYC).", "Our DFT code, RPA@r²SCAN dielectric matrix at one q-point with its ground state (14 atoms, 3 k-points, 1,503 empty bands, 150 eV screening cutoff): 78 s on 16 vCPUs (AMD EPYC).", "Our DFT code, DD-RSH-CAM single point (14 atoms, 75 k-points): 4.4 min on 16 vCPUs (AMD EPYC).", "Our DFT code, DD-RSH-CAM's screened stand-in single point with band energies (14 atoms, 75 k-points, bands at 4 k-points): 7.5 min on 16 vCPUs (AMD EPYC).", "Our DFT code, r²SCAN single point, 2 runs (14 atoms): 14 s (24 k-points) and 38 s (160 k-points) on 4 vCPUs (AMD EPYC).", "Our DFT code, r²SCAN single point with band energies (14 atoms, 24 k-points, bands at 45 k-points): 9 s on 16 vCPUs (AMD EPYC).", "Our DFT code, r²SCAN single point with band energies, 3 runs (14 atoms): from 17 s (24 k-points, bands at 15 k-points) to 23 s (24 k-points, bands at 26 k-points) on 4 vCPUs (AMD EPYC), summing to 60 s.", "Our DFT code, HSE06 single point with band energies (14 atoms, 75 k-points, bands at 4 k-points): 4.7 min on 16 vCPUs (AMD EPYC).", "Our DFT code, r²SCAN DFPT Γ-point phonons, permittivity and Born charges with their ground state (14 atoms, 81 k-points, further k-points of its own for the field's response): 76 s on 16 vCPUs (AMD EPYC).", "pydefect, finite-size charge corrections, 22 runs: 2 to 3 s each on 4 vCPUs (AMD EPYC), summing to 50 s.", "Its runs, timed or not, include those on the perfect crystal, and the semilocal search for the defect's structures."]}}